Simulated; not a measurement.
{"material": "amorphous Hf₄₅Si₃₂Al₂₃ oxide", "family": "amorphous high-κ oxides", "design": {"base": "Hf", "second": "Al", "second_percent": 23, "third": "Si", "third_percent": 32, "fourth": null, "fourth_percent": 0, "nitrogen": 0}, "nominal_atomic_percent": {"Al": 7.97, "Hf": 15.6, "O": 65.34, "Si": 11.09}, "method": "One cell of this glass, which learned potentials quenched from the melt and DFT then relaxed. One cell's values scatter about the glass's. Springs kept the hot anions from pairing. So fast a quench leaves more disorder than a real glass has, and the composition may really crystallise or unmix. VASP then calculated the cells in r²SCAN+rVV10 at one k-point, without spin. A cell counts as relaxed if no force is over 0.15 eV/Å. A learned potential proposes how the ions follow a strain or a field, and directions in which it slides are pinned. That can leave one cell's modulus a fifth too high. The moduli are Voigt's averages, an upper bound. Neighbours are counted within 1.32 times the cation's usual distance to its three nearest anions, and their means are over the cations. The mean bond length averages each kind of bond's median. The formation energy is from the elements' crystals and molecules, whose runs had their own cutoff and k-meshes, with no correction. The electrons' responses are plain r²SCAN's. The spectrum is of independent electrons on a finer mesh, with the empty bands raised by HSE06's shift. Tauc's line is fitted where α is 30,000 to 200,000 per cm, and no gap is given where it ends well below the cells' lowest transitions. The index is at 633 nm, from ε∞ in a finite field, with that spectrum's dispersion.", "check_against_measurements": {"summary": "Against measurements on dense films and bulk glasses of oxides and oxynitrides, this method's mean error, and its root-mean-square error in a change, were: density 1% low and 5% (45 cases); Young's modulus 18% low and 21% (29 cases); index 1% high and 3% (34 cases); dielectric constant κ 3% low and 37% (76 cases); Tauc gap 13% low and 23% (31 cases, and 1 with no value). Over amorphous materials of all sorts, they were 1% high and 2% for 50 bond lengths, and 1% high and 13% for 53 coordination numbers. No formation energy or thermal conductivity was compared.", "properties": {"density": {"bar": "met", "least_change_taken_as_resolved": "12%"}, "Young's modulus": {"bar": "missed, with an error in a change of 21% (23% among films), against a bar of 11% and 64% for predicting no change", "least_change_taken_as_resolved": "26%"}, "refractive index": {"bar": "missed, with an error in a change of 4.1% among films, against a bar of 3.5% and 19% for predicting no change", "least_change_taken_as_resolved": "7%"}, "dielectric constant κ": {"bar": "missed, with an error in a change of 37% (45% among films), against a bar of 15% and 90% for predicting no change", "least_change_taken_as_resolved": "57%"}, "Tauc gap": {"bar": "missed, with an error in a change of 23%, against a bar of 9% and 39% for predicting no change", "least_change_taken_as_resolved": "26%"}, "mean bond length": {"bar": "missed, with an error in a change of 2.7% among films, against a bar of 2% and 22% for predicting no change", "least_change_taken_as_resolved": "4%"}, "mean coordination number": {"bar": "missed, with an error in a change of 13% (15% among films), against a bar of 10% and 69% for predicting no change", "least_change_taken_as_resolved": "17%"}}}, "atoms_in_the_cell": {"Al": 8, "Hf": 16, "O": 66, "Si": 11}, "density_g_per_cm3": 6.022, "youngs_modulus_gpa": 123.452, "mean_coordination": 5.257, "mean_bond_length_angstrom": 1.936, "formation_energy_ev_per_atom": -3.352, "static_dielectric_constant": 10.097, "refractive_index": 1.832, "tauc_gap_ev": 6.069, "bulk_modulus_gpa": 85.668, "shear_modulus_gpa": 48.996, "electronic_dielectric_constant": 3.287, "hse06_gap_between_levels_at_gamma_ev": 5.842, "failures": [], "structure_from_the_learned_potential": {"cubic_cell_side_angstrom": 10.718, "positions_angstrom": {"Al": [[2.811, 9.505, 5.696], [9.527, 10.447, 10.557], [10.027, 10.664, 7.381], [8.568, 5.679, 6.012], [4.584, 10.284, 9.947], [10.045, 9.818, 3.235], [9.728, 7.969, 7.637], [6.858, 8.329, 10.053]], "Hf": [[5.395, 2.99, 10.164], [8.901, 2.45, 9.194], [2.614, 6.306, 6.669], [0.358, 7.294, 4.156], [1.145, 4.139, 3.367], [7.256, 0.423, 1.332], [4.798, 10.004, 3.026], [1.758, 2.733, 10.714], [10.635, 5.326, 9.834], [7.271, 7.887, 3.809], [6.71, 3.072, 3.051], [1.51, 8.619, 9.187], [1.862, 9.758, 1.276], [9.392, 2.0, 5.2], [10.075, 1.783, 2.103], [5.594, 4.979, 5.855]], "O": [[9.78, 5.703, 0.786], [6.928, 8.886, 5.541], [5.769, 7.719, 0.506], [10.672, 7.149, 8.904], [9.625, 0.546, 8.948], [0.071, 3.295, 9.635], [3.852, 6.126, 1.271], [9.399, 8.473, 4.126], [8.737, 4.618, 9.174], [0.333, 9.241, 7.566], [7.667, 7.019, 9.244], [7.285, 5.41, 7.25], [9.669, 4.225, 6.089], [8.436, 9.202, 7.675], [8.927, 1.525, 0.348], [6.081, 4.81, 9.637], [3.637, 4.895, 5.977], [1.774, 5.035, 0.034], [7.974, 4.412, 2.314], [8.935, 0.037, 5.902], [1.708, 7.595, 0.401], [10.399, 0.694, 3.86], [4.236, 9.602, 4.772], [10.12, 3.142, 3.717], [1.011, 0.999, 1.074], [0.164, 1.392, 6.755], [7.378, 2.402, 5.056], [3.267, 9.372, 7.429], [8.416, 2.301, 7.199], [3.439, 3.31, 9.271], [3.641, 8.694, 1.877], [8.123, 1.589, 2.854], [2.981, 1.892, 6.97], [7.845, 9.73, 10.516], [0.854, 8.907, 2.896], [5.531, 4.26, 4.08], [5.368, 8.906, 8.935], [1.955, 7.895, 5.472], [3.003, 7.217, 8.574], [6.561, 0.49, 6.827], [5.408, 10.586, 0.721], [1.248, 3.1, 5.518], [9.956, 5.781, 3.421], [9.406, 10.351, 1.706], [8.066, 7.092, 2.162], [5.064, 1.499, 3.167], [0.586, 3.403, 1.599], [7.311, 6.101, 4.876], [2.954, 9.701, 10.198], [3.651, 2.516, 0.969], [5.397, 7.562, 3.126], [9.769, 6.927, 6.242], [0.322, 9.543, 10.495], [3.044, 0.347, 2.423], [4.565, 1.092, 9.07], [4.686, 7.097, 6.801], [1.156, 5.024, 7.605], [1.903, 1.305, 9.28], [6.953, 2.21, 9.31], [1.639, 6.035, 2.6], [1.934, 0.237, 5.314], [1.136, 5.499, 5.137], [5.747, 3.201, 6.872], [2.698, 2.919, 3.332], [6.843, 9.832, 2.861], [6.337, 2.459, 1.139]], "Si": [[2.238, 6.222, 1.07], [1.662, 1.574, 6.111], [4.267, 8.171, 7.935], [4.721, 7.442, 1.652], [0.546, 4.427, 6.246], [3.616, 1.894, 2.491], [6.874, 2.095, 6.631], [7.585, 9.967, 6.464], [3.217, 1.859, 8.55], [7.353, 5.47, 8.903], [8.889, 5.725, 2.146]]}}, "structure_relaxed_by_dft": {"cubic_cell_side_angstrom": 10.695, "positions_angstrom": {"Al": [[2.8, 9.479, 5.684], [9.521, 10.43, 10.538], [9.99, 10.653, 7.354], [8.538, 5.665, 6.0], [4.589, 10.264, 9.931], [10.031, 9.797, 3.228], [9.719, 7.956, 7.616], [6.858, 8.32, 10.034]], "Hf": [[5.373, 2.973, 10.143], [8.882, 2.444, 9.176], [2.595, 6.281, 6.669], [0.366, 7.281, 4.147], [1.138, 4.14, 3.364], [7.253, 0.435, 1.34], [4.797, 9.982, 3.02], [1.752, 2.716, 10.677], [10.623, 5.31, 9.787], [7.269, 7.876, 3.806], [6.684, 3.077, 3.052], [1.521, 8.626, 9.147], [1.866, 9.718, 1.27], [9.32, 1.987, 5.159], [10.067, 1.796, 2.1], [5.568, 4.979, 5.856]], "O": [[9.776, 5.696, 0.768], [6.888, 8.85, 5.547], [5.771, 7.714, 0.513], [10.669, 7.143, 8.873], [9.609, 0.546, 8.93], [0.075, 3.276, 9.605], [3.858, 6.096, 1.264], [9.374, 8.456, 4.115], [8.718, 4.602, 9.152], [0.335, 9.238, 7.529], [7.658, 7.004, 9.227], [7.256, 5.394, 7.236], [9.629, 4.21, 6.071], [8.42, 9.183, 7.671], [8.909, 1.541, 0.358], [6.061, 4.799, 9.626], [3.607, 4.869, 5.967], [1.779, 5.018, 0.02], [7.966, 4.403, 2.295], [8.887, 0.029, 5.882], [1.722, 7.587, 0.39], [10.381, 0.694, 3.853], [4.23, 9.579, 4.768], [10.102, 3.143, 3.717], [1.018, 1.002, 1.065], [0.143, 1.4, 6.714], [7.306, 2.4, 5.061], [3.258, 9.348, 7.421], [8.388, 2.286, 7.182], [3.424, 3.298, 9.233], [3.638, 8.665, 1.876], [8.115, 1.597, 2.891], [2.981, 1.869, 6.924], [7.834, 9.723, 10.494], [0.855, 8.886, 2.887], [5.503, 4.269, 4.073], [5.37, 8.887, 8.92], [1.958, 7.873, 5.466], [3.006, 7.198, 8.568], [6.523, 0.481, 6.842], [5.399, 10.578, 0.732], [1.26, 3.109, 5.502], [9.954, 5.767, 3.398], [9.392, 10.341, 1.703], [8.056, 7.089, 2.146], [5.061, 1.499, 3.163], [0.594, 3.405, 1.593], [7.291, 6.089, 4.859], [2.963, 9.683, 10.176], [3.65, 2.512, 0.963], [5.393, 7.536, 3.128], [9.744, 6.91, 6.225], [0.334, 9.529, 10.471], [3.047, 0.336, 2.407], [4.562, 1.089, 9.046], [4.688, 7.064, 6.789], [1.13, 5.004, 7.609], [1.897, 1.283, 9.231], [6.933, 2.185, 9.295], [1.652, 6.028, 2.594], [1.91, 0.219, 5.287], [1.122, 5.496, 5.14], [5.709, 3.205, 6.899], [2.686, 2.903, 3.329], [6.843, 9.818, 2.872], [6.336, 2.463, 1.139]], "Si": [[2.241, 6.207, 1.058], [1.648, 1.57, 6.07], [4.269, 8.146, 7.922], [4.72, 7.415, 1.652], [0.527, 4.41, 6.239], [3.607, 1.887, 2.486], [6.83, 2.09, 6.651], [7.545, 9.935, 6.47], [3.214, 1.845, 8.505], [7.332, 5.457, 8.888], [8.883, 5.718, 2.125]]}}, "run_times": ["melt and quench on the learned potential PET-MAD-S 1.6 (with VASP's single points, to correct its pressure), 6 runs (98 to 101 atoms): 3,111 to 9,680 s each on 4 vCPUs (AMD EPYC, Intel Xeon).", "r²SCAN+rVV10 relaxation in VASP, 6 runs (98 to 101 atoms): 204 to 615 s each on 16 vCPUs (AMD EPYC, Intel Xeon).", "r²SCAN response to a field in VASP, 4 runs (98 to 101 atoms): 1,022 to 1,532 s each on 16 vCPUs (AMD EPYC, Intel Xeon).", "r²SCAN+rVV10 force constants in VASP, 4 runs (98 to 101 atoms): 485 to 759 s each on 16 vCPUs (AMD EPYC, Intel Xeon).", "r²SCAN+rVV10 elastic constants in VASP, 6 runs (98 to 101 atoms): 823 to 1,363 s each on 16 vCPUs (AMD EPYC, Intel Xeon).", "HSE06 levels in VASP, 4 runs (98 to 101 atoms): 145 to 221 s each on 16 vCPUs (AMD EPYC, Intel Xeon).", "r²SCAN optical spectrum in VASP, 4 runs (98 to 101 atoms): 382 to 922 s each on 16 vCPUs (AMD EPYC, Intel Xeon)."]}